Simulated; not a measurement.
{"formula": "Ba2GdPaO6", "space_group": "C2/m", "property": "refractive index and optical absorption", "method": {"name": "r²SCAN by independent particles, moved to HSE06's gap, without excitons, local fields, phonons or spin–orbit coupling", "program": "dft", "known_error": "We have no test on magnets, and in our tests on 54 other crystals with direct gaps over 1.2 eV, it missed the refractive index measured below the gap by 3% on average."}, "notes": ["Spin–orbit coupling, which is left out, narrows the band gap by an estimated 0.20 eV, and may move the onsets by as much.", "The onsets share the error of HSE06's gap. In our three tests on gaps that end in an empty f level, HSE06 without spin–orbit coupling lay 0 to 1.1 eV above the measured optical gap.", "Coordinates of k are in the reciprocal axes of the conventional cell.", "The remaining notes are on the crystal's structure and ground state.", "Few compounds of Pa have been made, so a missing competing phase is likelier than usual.", "The gap in r²SCAN is typically 20 to 30% too narrow, by our tests.", "With spin–orbit coupling a gap in r²SCAN is usually too narrow, so it needn't be nearer the real one than the gap without.", "r²SCAN can choose the wrong magnetic order, or give one to a crystal that really has none."], "caution": "The crystal's structure or ground state is in some doubt; see the notes after the results.", "structure": {"cell": {"a": 10.756, "b": 6.213, "c": 6.263, "beta": 125.56}, "sites": [["Ba", "4i", 0.25, 0, 0.7404], ["Gd", "2a", 0, 0, 0], ["Pa", "2d", 0, 0.5, 0.5], ["O", "4i", 0.2576, 0, 0.1749], ["O", "8j", 0.0462, 0.256, 0.3033]], "relaxed_in": "r²SCAN", "starting_structure": "a guess, made by putting other elements into another crystal's structure, and relaxing or resizing it with learned potentials"}, "values": {"refractive_index_at_long_wavelengths": 1.94, "electronic_permittivity": 3.77, "refractive_index_at_589_nm": 1.97, "refractive_index_at_589_nm_by_polarisation": {"along b": 1.96, "perpendicular to the bc plane": 1.97, "along c": 1.99}, "birefringence_at_long_wavelengths": 0.022, "birefringence_at_589_nm": 0.023, "abbe_number": 46, "onset_of_direct_absorption_at_1_per_μm_eV": 6.03, "onset_above_band_gap_eV": 0.76, "onset_of_direct_absorption_at_10_per_μm_eV": 6.39, "direct_absorption_at_589_nm_per_μm": 0, "efficiency_of_an_ideal_solar_cell_0.5_μm_thick_by_direct_absorption_percent": 0.0}, "ground_state": {"method": "r²SCAN", "program": "dft", "energy_above_hull_meV_per_atom": 0, "magnetic_order": "ferromagnetic", "kind_of_order_is_decided_in_this_method": false}, "notes_on_the_results": {"notes": ["Every transition is moved up by 1.71 eV, which makes the least direct gap 5.36 eV, as in HSE06. The band gap in HSE06 is 5.27 eV, and without phonons nothing is absorbed between the two.", "The transition across r²SCAN's least direct gap, at the zone-boundary point k = (1, 0, 0), is forbidden or nearly so: its Kane energy 2|p|²/m is under 0.01 eV. The first transition at that point whose mean Kane energy is 1 eV or more lies 2.28 eV higher.", "Direct absorption that is under 1 per μm, but can still matter in a thick piece, begins at the least direct gap of 5.36 eV.", "The polarisations' onsets lie close together: their spread, from where one reaches 1 per μm to where all do, is 0.06 eV.", "Up to 12 eV, the mean ε₂, smoothed by 0.1 eV, has a peak of 7.2 at 9.4 eV.", "In a magnet one shift for all transitions is crude, and those within an ion's own shell, which colour many such crystals, are missing. If p, d or f levels of Pa form a band edge, spin–orbit coupling mixes them, which can brighten a weak or forbidden transition, though not one that parity forbids. r²SCAN misplaces the f levels of Gd and Pa, so the transitions from or to them are unreliable.", "The remaining notes are on the crystal's structure and ground state.", "Learned potentials relaxed some other structures of this formula and put them higher, and DFT didn't calculate them, so one may still be lower.", "The magnetic order is undecided, since the lowest states are too close to rank with confidence.", "The gap depends on the order: in r²SCAN and on the same k-points, another state, with opposed spins and no net moment, has a gap that is 0.07 eV wider."]}, "run_times": {"this_property": ["HSE06 single point with band energies (10 atoms, 3×3×3 k-mesh, bands at 6 k-points, spin-polarised): 2.1 min on 16 vCPUs (Intel Xeon).", "r²SCAN single point with independent-particle optics, 2 runs (10 atoms, 6×6×6 k-mesh, spin-polarised): 41 s (1 k-point for the optics, 54 empty bands) and 19 min (69 empty bands, k·p interpolation between the k-points) on 16 vCPUs (Intel Xeon).", "Together these used 5.7 vCPU-hours."]}}